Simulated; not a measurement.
{"material": "amorphous Mg₅₆Cu₂₃P₂₁", "nominal_atomic_percent": {"Cu": 23.0, "Mg": 56.0, "P": 21.0}, "how_its_cells_were_made": "The learned potential PET-MAD-S 1.6 cooled 6 melts of about 100 atoms (starting temperature 1300 to 1500 K) at 14 to 17 K/ps, with its pressure corrected to DFT's, to 45% of their starting temperature, and then to 300 K in a few ps. VASP, in r²SCAN at one k-point, without spin, then relaxed each glass's atoms and volume at 0 K. So fast a quench leaves more disorder than a real glass has, and the composition may really crystallise or unmix.", "caution": "Some of these results are doubtful; see the notes after them.", "cell": "Number 5 of 6. One cell's values scatter about the glass's.", "atoms_in_the_cell": {"Cu": 23, "Mg": 56, "P": 21}, "structure": {"method": "A learned potential's quench, relaxed in r²SCAN by VASP.", "cubic_cell_side_angstrom": 12.301, "positions_angstrom": {"Cu": [[11.08, 7.76, 5.38], [2.09, 8.81, 7.83], [10.59, 11.98, 6.81], [12.1, 8.16, 7.55], [9.47, 10.89, 8.79], [9.73, 7.28, 7.38], [7.8, 5.88, 8.09], [1.44, 4.19, 7.01], [3.58, 5.74, 4.62], [9.59, 3.48, 7.87], [11.97, 3.91, 8.68], [5.52, 2.09, 9.86], [11.62, 5.63, 4.45], [9.58, 1.05, 8.62], [7.14, 3.88, 6.92], [7.59, 2.41, 8.77], [3.29, 7.39, 9.36], [0.78, 2.91, 10.79], [3.89, 3.88, 6.29], [3.34, 5.44, 8.05], [5.39, 4.14, 8.5], [11.48, 5.58, 6.88], [10.2, 9.57, 6.93]], "Mg": [[1.47, 4.23, 4.33], [4.28, 12.08, 9.85], [5.9, 6.9, 9.64], [5.86, 3.94, 4.45], [1.46, 0.22, 10.71], [3.54, 3.96, 2.29], [7.23, 12.14, 9.33], [7.28, 4.44, 10.46], [4.24, 0.88, 3.9], [0.12, 10.7, 8.34], [8.53, 1.71, 6.06], [5.55, 6.17, 6.54], [10.37, 5.76, 0.13], [10.79, 8.74, 9.78], [7.88, 8.76, 8.4], [10.2, 7.3, 2.9], [5.32, 6.88, 3.23], [1.34, 5.85, 0.12], [8.34, 9.88, 2.21], [0.54, 3.1, 1.35], [1.74, 6.93, 3.04], [5.34, 1.65, 7.09], [10.39, 0.42, 1.69], [0.96, 6.29, 8.95], [3.69, 8.45, 5.52], [7.61, 1.03, 2.99], [11.98, 9.41, 0.62], [10.28, 10.18, 4.43], [4.62, 9.38, 8.33], [10.07, 5.68, 9.23], [2.9, 2.7, 8.89], [2.9, 11.41, 6.92], [3.3, 9.91, 2.03], [8.33, 8.06, 5.17], [1.75, 9.26, 10.52], [4.29, 1.84, 12.25], [9.07, 5.22, 5.72], [5.72, 10.33, 4.33], [12.23, 1.44, 8.42], [1.45, 6.7, 6.08], [9.71, 4.07, 2.63], [4.01, 4.89, 10.63], [6.79, 4.37, 1.39], [5.8, 11.04, 0.3], [1.37, 0.14, 1.53], [7.44, 7.29, 1.05], [10.79, 11.93, 10.66], [0.81, 9.86, 5.21], [10.34, 2.8, 10.58], [2.18, 1.9, 5.91], [8.01, 10.96, 6.39], [4.43, 8.17, 11.97], [7.44, 1.72, 11.75], [12.17, 0.67, 4.09], [8.53, 10.05, 11.27], [11.36, 3.16, 5.9]], "P": [[8.85, 3.74, 0.14], [1.92, 1.97, 3.25], [6.19, 8.79, 6.34], [9.94, 1.91, 3.85], [11.95, 5.32, 2.2], [7.82, 5.86, 3.35], [5.83, 9.1, 2.02], [6.52, 0.29, 5.15], [2.55, 3.66, 12.18], [5.59, 2.38, 2.22], [3.32, 11.7, 0.05], [11.98, 5.06, 10.71], [0.55, 0.05, 6.37], [9.68, 8.2, 0.44], [6.1, 9.7, 10.37], [3.19, 10.73, 4.38], [11.95, 10.9, 2.67], [2.01, 8.18, 0.71], [11.93, 1.28, 12.19], [5.76, 6.01, 12.07], [8.14, 11.97, 0.77]]}}, "density": {"method": "The volume that VASP's r²SCAN gave after the learned potential's quench.", "known_error": "Against 31 measured amorphous metals it was 3% high on average, and its root-mean-square error in a change was 9%.", "g_per_cm3": 3.1}, "resistivity": {"method": "Calculated by the Kubo–Greenwood formula, in r²SCAN without spin, by our plane-wave PAW DFT code, at 500 eV on a shifted 3×3×3 mesh. The formula's delta function is broadened to a half-width of 0.1 eV at 1/e of its height. The conductivity is averaged over the axes. The structure is VASP's relaxed one, with no thermal motion, so the temperature enters only by the Fermi function. Spin–orbit coupling, localisation beyond the cell, and a real sample's impurities, voids and surfaces are left out.", "known_error": "It narrowly missed our bar on 93 measured amorphous metals with under 40% of Mn, Fe and Co. It was about 10% low on average, and the root-mean-square error of the logarithm was 26% (32% among films), against 53% for one constant. By a split made afterwards, the 71 that are based on transition metals give 21% against 28%, with 83% of clearly different pairs in the right order, where our bar is 85%. All ten that measure over 300 µΩ cm came out at 0.4 to 0.7 of that. Only one of the 93 held nitrogen, and none was a boride or phosphide of an early transition metal.", "cautions": ["Some of these results are doubtful; see the notes after them."], "at_300_k_microohm_cm": 287.0, "at_other_broadenings_microohm_cm": {"0.05 eV": 258.0, "0.2 eV": 339.0, "0.4 eV": 337.0}, "notes_on_the_results": {"cautions": ["In this cell, the program found no broadening at which the conductivity is level at 300 K.", "The ten checked alloys that were calculated at over 200 µΩ cm came out at 0.5 to 1.4 of their measured values, and mostly too low."]}}, "density_of_states": {"method": "Our sums over the same levels, in r²SCAN without spin, by our plane-wave PAW DFT code, each broadened by exp(−x²/s²) with s = 0.15 eV, and counting both spins.", "known_error": "It wasn't checked against measurements. A measured Sommerfeld coefficient is larger than the bare one, by the electrons' coupling to vibrations and spins.", "at_the_fermi_level_per_ev_and_atom": 0.21}, "notes_on_the_results": {"caution": ["Some or all of this alloy's cells have partly unmixed, into domains about as wide as a cell. So the values can depend on the cell's size, and needn't be a uniform glass's."]}, "run_times": ["r²SCAN ground state and Kubo–Greenwood sums in our DFT code (100 atoms): 215 s on 16 vCPUs (AMD EPYC)."]}